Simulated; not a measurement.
{"formula": "Ca2LaSc", "space_group": "P4mm", "property": "Bader charges", "method": {"name": "r²SCAN, with Bader's analysis of an all-electron density by linearised augmented plane waves (LAPW), on the structure that was relaxed by PAW", "program": "The DFT code, after a first analysis in the DFT code", "known_error": "LAPW is used since a first analysis by PAW showed a very flat density between the atoms. There a small change of the density can create, remove or multiply the electrons outside the atoms, and the DFT code warns that even a small error or strain can change an atom's charge by over 1 e. We give no figure for LAPW's own error, and these values are for one functional, one volume and one k-mesh, and for its default basis. A larger basis can still change or remove a faint maximum."}, "notes": ["Sites are numbered by element in the order of the structure's list, and are given only where an element's atoms differ by 0.05 e or more.", "A Bader charge is not an oxidation state: in a salt it's usually smaller, and in an alloy it also counts how the atoms share the space.", "Our own script averages the atoms' charges, and gives any maximum of the density on a bond between two like atoms of a non-metal or metalloid to those atoms.", "Electrons between the atoms, as in an electride, count as an atom's unless the density has a maximum there."], "caution": "The crystal's structure or ground state is in some doubt; see the notes after the results.", "structure": {"cell": {"a": 3.849, "c": 9.931}, "sites": [["Ca", "1a", 0, 0, 0], ["Ca", "1b", 0.5, 0.5, 0.287], ["La", "1a", 0, 0, 0.5716], ["Sc", "1b", 0.5, 0.5, 0.7745]], "relaxed_in": "r²SCAN", "starting_structure": "a calculated one from the Alexandria database"}, "values": {"mean_charges_e": {"Ca": 0.82, "La": -0.4, "Sc": -1.24}, "charges_of_unlike_sites_e": {"Ca1": 0.98, "Ca2": 0.66}, "mean_basin_volumes_Å3": {"Ca": 26.0, "La": 47.2, "Sc": 47.9}}, "ground_state": {"method": "r²SCAN", "program": "dft", "energy_above_hull_meV_per_atom": 94, "magnetic_order": "ferromagnetic", "kind_of_order_is_decided_in_this_method": false}, "notes_on_the_results": {"notes": ["LAPW finds no maxima of the density that belong to no atom, but a small change of the density could create some.", "A run by PAW on the same build, with a cutoff of 700 eV, has no electrons outside the atoms, and the same charges within 0.01 e.", "The LAPW run was spin-polarised, and its cell of 4 atoms ended with an absolute magnetisation of 0.71 μB, for the first analysis's 0.68. Its warning lost_moment compares with the moments that it began with.", "The remaining notes are on the crystal's structure and ground state.", "The magnetic order is undecided, since the lowest states are too close to rank with confidence. DFT often gives a metal weak moments that the real one lacks, so this one's may not be real."]}, "run_times": {"this_property": ["r²SCAN single point with Bader charges (4 atoms, 1,440 k-points, spin-polarised): 81 s on 4 vCPUs (AMD EPYC).", "r²SCAN all-electron LAPW single point with Bader charges (4 atoms, 1,440 k-points, spin-polarised): 5.3 min on 4 vCPUs (Intel Xeon).", "r²SCAN single point with Bader charges (4 atoms, 1,440 k-points, spin-polarised, 700 eV cutoff): 2.4 min on 4 vCPUs (Intel Xeon).", "Together these used 36 vCPU-minutes."]}}